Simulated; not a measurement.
{"material": "amorphous Hf₀.₆B₀.₄O₁.₈ on 4H-SiC", "family": "amorphous insulators on GaN and silicon carbide", "design": {"channel": "4H-SiC", "host": "Hf", "guest": "B", "share": 0.4, "nitrogen": 0}, "what": "one cell of amorphous Hf₀.₆B₀.₄O₁.₈", "formula": "Hf24B16O72", "method": "Quenched from the melt with the learned potential PET-MAD, which also gave the vibrations, and relaxed with its cell in r²SCAN (our DFT code). The gap with vibrations is from one snapshot, so its difference from the gap at rest is noisy. A gap is at Γ. It passes over one filled level for every 20 anions, and up to as many empty ones that are spread over fewer than ten atoms. The optical permittivity is from r²SCAN in VASP.", "check_against_measurements": {"summary": "Barriers for holes were compared with 18 photoemission values from three groups, mostly of simple oxides on GaN. A change of insulator within one group's values was 0.63 eV off, against 1.03 eV for predicting no change, but among the metal oxides alone it was hardly better than predicting no change. Barriers for electrons failed the same check (1.6 eV off, no better than no change), and oxynitrides, the interface's own dipole and the other properties are unchecked.", "properties": {"barrier for holes": {"bar": "missed, with an error in a change of 0.63 eV, where 0.5 was allowed and predicting no change gives 1.03", "least_change_taken_as_resolved": "0.65 eV"}}, "failed": {"barrier for electrons": "an error in a change of 1.63 eV, against a bar of 0.50 and 1.60 for predicting no change"}}, "known_limit": "Against 12 measured cases on GaN and SiC, ten of this method's conduction edges were within about 0.8 eV, as often high as low. MgO's was about 3 eV too low, and that of an oxide of Al and Ti 1.5 eV too high. So a change in the barrier for electrons between insulators was no better than predicting none.", "caveats": ["By our own rule, a cell is partly crystallised if its cations' strongest Bragg peak is over half a perfect crystal's. Glassy ones have 0.15 to 0.4 of it, and some lie between.", "The hybrid's gaps of these glasses can miss those of real films by about 2 eV either way. Silica's is 9.9 eV against a measured 8.9 (Afanas'ev and Stesmans, 2000), and MgO's barriers on GaN are 2.3 eV for holes and 0.1 for electrons, against a measured 1.2 and 2.8 (Supardan and colleagues, 2019)."], "quench_ps": 13.8, "partly_crystallised": false, "density_g_cm3": 6.002, "optical_permittivity_zz": 3.096, "gap_ev": {"r2scan": 4.913, "hse06": 6.032, "dielectric_dependent_pbe0": 7.499, "dielectric_dependent_pbe0_with_vibrations": 7.39}, "cations": {"B": {"anions_around": 2.938, "median_bond_angstrom": 1.372}, "Hf": {"anions_around": 6.25, "median_bond_angstrom": 2.112}}, "largest_force_left_ev_angstrom": 0.05, "structure_from_learned_potential": {"lattice_angstrom": [[11.594, 0.0, 0.0], [0.0, 11.594, 0.0], [0.0, 0.0, 11.594]], "sites_fractional": [["O", 0.2456, 0.7542, 0.5164], ["B", 0.1822, 0.48, 0.4885], ["B", 0.9948, 0.0441, 0.8963], ["B", 0.603, 0.7931, 0.3981], ["Hf", 0.497, 0.0002, 0.0646], ["O", 0.9188, 0.4478, 0.2121], ["O", 0.6618, 0.0091, 0.0894], ["O", 0.4594, 0.0307, 0.8947], ["Hf", 0.9751, 0.9661, 0.6501], ["O", 0.1008, 0.4007, 0.4499], ["O", 0.1823, 0.515, 0.5978], ["Hf", 0.3595, 0.7878, 0.9265], ["B", 0.2716, 0.2686, 0.8206], ["O", 0.1462, 0.998, 0.6482], ["O", 0.979, 0.2846, 0.5704], ["O", 0.2778, 0.6814, 0.7778], ["O", 0.2773, 0.9088, 0.8256], ["O", 0.9657, 0.0428, 0.486], ["O", 0.9618, 0.6476, 0.9788], ["B", 0.9224, 0.6211, 0.4525], ["Hf", 0.1833, 0.6991, 0.3745], ["Hf", 0.785, 0.5478, 0.2361], ["B", 0.6704, 0.3388, 0.9378], ["B", 0.4097, 0.0444, 0.3009], ["O", 0.2781, 0.73, 0.2139], ["O", 0.0233, 0.5913, 0.7932], ["Hf", 0.2676, 0.1038, 0.5815], ["O", 0.2059, 0.7327, 0.0008], ["O", 0.3623, 0.1234, 0.0777], ["B", 0.2718, 0.4801, 0.2884], ["O", 0.0263, 0.6503, 0.4009], ["Hf", 0.196, 0.5325, 0.7643], ["O", 0.6885, 0.0928, 0.4514], ["O", 0.737, 0.0041, 0.8566], ["O", 0.1824, 0.2502, 0.5591], ["O", 0.021, 0.7674, 0.1369], ["Hf", 0.8572, 0.1952, 0.4897], ["O", 0.6163, 0.9123, 0.6481], ["Hf", 0.9036, 0.7094, 0.699], ["O", 0.9942, 0.2209, 0.3377], ["Hf", 0.7324, 0.928, 0.5228], ["O", 0.7473, 0.2835, 0.8853], ["Hf", 0.1668, 0.8578, 0.1351], ["Hf", 0.2736, 0.0623, 0.9247], ["O", 0.9158, 0.9792, 0.957], ["O", 0.3567, 0.9411, 0.6183], ["O", 0.7352, 0.6786, 0.7385], ["O", 0.4995, 0.5818, 0.6583], ["Hf", 0.4851, 0.998, 0.7243], ["Hf", 0.5102, 0.4467, 0.1412], ["O", 0.7501, 0.2571, 0.617], ["O", 0.2698, 0.3782, 0.7793], ["O", 0.9534, 0.091, 0.7908], ["O", 0.6695, 0.4048, 0.2335], ["O", 0.3038, 0.9224, 0.0393], ["Hf", 0.4627, 0.7068, 0.1865], ["O", 0.4924, 0.8275, 0.0661], ["O", 0.6747, 0.8814, 0.358], ["O", 0.8677, 0.8366, 0.5698], ["O", 0.2552, 0.3604, 0.28], ["O", 0.876, 0.8654, 0.7938], ["O", 0.4881, 0.8085, 0.7959], ["O", 0.3796, 0.1524, 0.335], ["O", 0.5106, 0.7571, 0.3404], ["O", 0.6338, 0.7555, 0.5065], ["O", 0.5105, 0.0236, 0.2463], ["O", 0.1051, 0.0515, 0.9276], ["B", 0.9414, 0.6978, 0.0876], ["Hf", 0.2846, 0.275, 0.1147], ["Hf", 0.6995, 0.0368, 0.2508], ["O", 0.8379, 0.6721, 0.1342], ["O", 0.5992, 0.1355, 0.7214], ["O", 0.38, 0.5323, 0.2395], ["O", 0.2589, 0.5281, 0.4098], ["O", 0.7744, 0.3086, 0.3844], ["O", 0.134, 0.5267, 0.9447], ["B", 0.085, 0.3052, 0.5311], ["Hf", 0.5877, 0.2154, 0.5521], ["Hf", 0.2487, 0.58, 0.0764], ["Hf", 0.2279, 0.8305, 0.6722], ["O", 0.8251, 0.6066, 0.3867], ["O", 0.0565, 0.804, 0.6815], ["O", 0.529, 0.3697, 0.6301], ["O", 0.8655, 0.0124, 0.2746], ["O", 0.3382, 0.9502, 0.3148], ["O", 0.9185, 0.605, 0.5681], ["O", 0.3458, 0.4229, 0.0532], ["O", 0.1143, 0.2838, 0.1261], ["O", 0.1493, 0.8716, 0.3309], ["O", 0.4427, 0.126, 0.5805], ["B", 0.5146, 0.4751, 0.643], ["B", 0.7137, 0.303, 0.2842], ["B", 0.0369, 0.5914, 0.9127], ["Hf", 0.023, 0.0531, 0.3148], ["O", 0.6966, 0.2041, 0.226], ["O", 0.4561, 0.2954, 0.2104], ["O", 0.1145, 0.0159, 0.1743], ["O", 0.5969, 0.5962, 0.1741], ["O", 0.8148, 0.0504, 0.6271], ["O", 0.1668, 0.5319, 0.2272], ["B", 0.4554, 0.2464, 0.319], ["B", 0.836, 0.944, 0.8725], ["O", 0.2908, 0.1643, 0.7596], ["O", 0.5933, 0.3957, 0.9889], ["B", 0.2301, 0.9568, 0.3612], ["Hf", 0.7654, 0.1473, 0.7643], ["Hf", 0.5928, 0.7342, 0.6803], ["Hf", 0.0596, 0.3651, 0.2599], ["O", 0.2534, 0.2447, 0.935], ["O", 0.5218, 0.2827, 0.405], ["O", 0.4057, 0.6334, 0.0248], ["O", 0.1928, 0.0478, 0.4222]]}, "structure_after_r2scan": {"lattice_angstrom": [[11.459, 0.211, -0.055], [0.211, 11.652, 0.104], [-0.055, 0.104, 11.627]], "sites_fractional": [["O", 0.2442, 0.7529, 0.5153], ["B", 0.1786, 0.4808, 0.4902], ["B", 0.9925, 0.0362, 0.9018], ["B", 0.6135, 0.7988, 0.3964], ["Hf", 0.499, 0.9951, 0.0644], ["O", 0.9157, 0.449, 0.2125], ["O", 0.6646, 0.0093, 0.0882], ["O", 0.459, 0.0235, 0.8948], ["Hf", 0.9767, 0.9643, 0.6525], ["O", 0.0961, 0.4047, 0.4514], ["O", 0.178, 0.5156, 0.5989], ["Hf", 0.3636, 0.7855, 0.928], ["B", 0.2703, 0.2654, 0.8185], ["O", 0.1471, 0.9961, 0.6469], ["O", 0.9782, 0.2852, 0.5711], ["O", 0.2813, 0.6755, 0.777], ["O", 0.2736, 0.9051, 0.8279], ["O", 0.9629, 0.0419, 0.4856], ["O", 0.963, 0.649, 0.9832], ["B", 0.9177, 0.6237, 0.4528], ["Hf", 0.1793, 0.7003, 0.3744], ["Hf", 0.7797, 0.5512, 0.2352], ["B", 0.6719, 0.3386, 0.9394], ["B", 0.4097, 0.0435, 0.2971], ["O", 0.2772, 0.7317, 0.2139], ["O", 0.0223, 0.593, 0.7961], ["Hf", 0.2668, 0.1009, 0.5802], ["O", 0.2063, 0.7354, 0.9986], ["O", 0.3617, 0.1199, 0.0756], ["B", 0.2694, 0.48, 0.2903], ["O", 0.0214, 0.6565, 0.4031], ["Hf", 0.1971, 0.5316, 0.765], ["O", 0.6869, 0.0961, 0.4518], ["O", 0.7351, 0.0043, 0.8573], ["O", 0.1842, 0.2507, 0.5559], ["O", 0.0225, 0.7677, 0.1388], ["Hf", 0.8571, 0.1969, 0.4925], ["O", 0.6212, 0.9135, 0.6547], ["Hf", 0.9053, 0.7101, 0.6987], ["O", 0.9959, 0.2227, 0.3395], ["Hf", 0.7329, 0.9327, 0.5254], ["O", 0.7489, 0.2817, 0.887], ["Hf", 0.1648, 0.8617, 0.1313], ["Hf", 0.2717, 0.0595, 0.9244], ["O", 0.9159, 0.9681, 0.9587], ["O", 0.3609, 0.9385, 0.6221], ["O", 0.7388, 0.68, 0.7422], ["O", 0.5081, 0.5866, 0.646], ["Hf", 0.4883, 0.0005, 0.7253], ["Hf", 0.5078, 0.4479, 0.1395], ["O", 0.7458, 0.2571, 0.6173], ["O", 0.2715, 0.3749, 0.777], ["O", 0.9522, 0.0853, 0.7957], ["O", 0.6678, 0.4045, 0.2316], ["O", 0.3069, 0.9201, 0.0408], ["Hf", 0.4627, 0.7076, 0.1888], ["O", 0.4979, 0.8223, 0.0655], ["O", 0.6852, 0.8853, 0.3585], ["O", 0.8721, 0.8391, 0.5697], ["O", 0.2548, 0.3613, 0.2799], ["O", 0.8763, 0.8638, 0.7927], ["O", 0.4886, 0.8036, 0.797], ["O", 0.3762, 0.1518, 0.3276], ["O", 0.526, 0.7603, 0.3338], ["O", 0.6365, 0.7655, 0.5085], ["O", 0.5129, 0.0214, 0.2453], ["O", 0.1028, 0.0457, 0.9371], ["B", 0.9419, 0.6998, 0.0907], ["Hf", 0.2844, 0.2747, 0.1113], ["Hf", 0.7024, 0.038, 0.2486], ["O", 0.8383, 0.6758, 0.1382], ["O", 0.5948, 0.1403, 0.7228], ["O", 0.3787, 0.5299, 0.2413], ["O", 0.2566, 0.5261, 0.4118], ["O", 0.7696, 0.308, 0.3861], ["O", 0.1377, 0.5278, 0.9465], ["B", 0.0836, 0.3078, 0.5307], ["Hf", 0.5827, 0.2172, 0.5499], ["Hf", 0.2471, 0.5827, 0.0794], ["Hf", 0.2326, 0.8274, 0.6729], ["O", 0.8207, 0.6064, 0.3859], ["O", 0.0608, 0.8025, 0.6844], ["O", 0.5197, 0.3736, 0.6213], ["O", 0.8703, 0.0123, 0.2696], ["O", 0.3406, 0.9494, 0.3118], ["O", 0.9149, 0.607, 0.5684], ["O", 0.3414, 0.4235, 0.0521], ["O", 0.1133, 0.2851, 0.1278], ["O", 0.1499, 0.8741, 0.33], ["O", 0.4425, 0.1224, 0.5776], ["B", 0.5148, 0.4798, 0.6313], ["B", 0.7125, 0.3029, 0.2834], ["B", 0.0377, 0.5933, 0.9154], ["Hf", 0.0243, 0.0553, 0.3154], ["O", 0.6983, 0.2047, 0.2263], ["O", 0.4559, 0.2931, 0.2043], ["O", 0.117, 0.0204, 0.1758], ["O", 0.597, 0.5942, 0.1733], ["O", 0.814, 0.0518, 0.6295], ["O", 0.1635, 0.5364, 0.2291], ["B", 0.4501, 0.246, 0.314], ["B", 0.8348, 0.9397, 0.8727], ["O", 0.2899, 0.161, 0.7592], ["O", 0.5934, 0.3972, 0.9881], ["B", 0.2322, 0.9552, 0.3592], ["Hf", 0.7629, 0.1478, 0.7655], ["Hf", 0.595, 0.7366, 0.6802], ["Hf", 0.0595, 0.365, 0.2614], ["O", 0.2493, 0.2426, 0.9326], ["O", 0.5118, 0.2831, 0.4023], ["O", 0.408, 0.6294, 0.0305], ["O", 0.1952, 0.0444, 0.4229]]}, "run_times": ["r²SCAN and HSE06 on the channel's crystal in our DFT code (8 atoms): 8 s on 16 vCPUs (Intel Xeon).", "melt, quench and vibrations of the glass with PET-MAD, 6 runs (112 atoms): 1,293 to 2,456 s each on 4 vCPUs (AMD EPYC, Intel Xeon).", "r²SCAN relaxation of the glass in our DFT code, 6 runs (112 atoms): 254 to 1,064 s each on 16 vCPUs (AMD EPYC, Intel Xeon).", "levels of the glass in our DFT code, once with HSE06 and twice with dielectric-dependent PBE0, 6 runs (112 atoms): 406 to 943 s each on 16 vCPUs (AMD EPYC, Intel Xeon).", "melt and quench of the insulator on the channel with PET-MAD, 10 runs (278 atoms): 622 to 1,452 s each on 16 vCPUs (AMD EPYC, Intel Xeon).", "r²SCAN relaxation of the stack in our DFT code, 10 runs (374 atoms): 178 to 720 s each on 16 vCPUs (AMD EPYC, Intel Xeon)."]}